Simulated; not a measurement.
{"formula": "SrTiO3", "space_group": "Pm-3m", "property": "the electronic and static permittivities, Born charges and optical vibrations at Γ", "method": {"name": "the dielectric response, starting from the crystal as relaxed in BLYP", "program": "our DFT code", "run_in": "BLYP", "as_run": ["Our DFT code calculated the response to a field and the vibrations at Γ by perturbation theory in BLYP, for the relaxed crystal."], "by_quantity": ["birefringence: BLYP, of the electrons alone, at long wavelengths; in size", "refractive index: BLYP, of the electrons alone, at long wavelengths"], "in_general": "Perturbation theory gives the electronic permittivity and, except in most magnets, the Born charges. Where it can't take the ground state's functional, another stands in. Harmonic vibrations give the ions' part. Against measurements, r²SCAN's electronic permittivity was typically 5% off (HSE06's 2%), at worst 31% high or 66% low, and the top frequency 3%. Across 120 crystals, r²SCAN's static permittivity was typically 4% off below 20, and 21% above. Our DFT code gives the electrons' response and force constants. A repeat uses VASP. Our own scripts take slopes where runs give only forces or Berry phases, impose symmetry and sum rules, find the modes, and apply Gonze and Lee's formulas."}, "notes": ["Our DFT code calculated the response to a field and the vibrations at Γ by perturbation theory in BLYP, for the relaxed crystal."], "caution": "Some of these results are doubtful; see the notes after them.", "values": {"electronic_permittivity": 6.26, "static_permittivity": null, "refractive_index": 2.502, "birefringence": 0, "lowest_optical_vibration_at_Γ_in_cm⁻¹": -176, "highest_vibration_at_Γ_without_the_longitudinal_shift_in_cm⁻¹": 497, "highest_vibration_at_Γ_with_the_longitudinal_shift_in_cm⁻¹": 709}, "structure": {"cell": {"a": 3.972}, "sites": [["Sr", "1a", 0, 0, 0], ["Ti", "1b", 0.5, 0.5, 0.5], ["O", "3c", 0, 0.5, 0.5]], "relaxed_in": "BLYP", "starting_structure": "a measured one from the Crystallography Open Database"}, "notes_on_the_results": {"notes": ["Electronic permittivity ε∞, with the ions held: 6.26. Well below the gap and above the vibrations, the mean gives a refractive index of 2.502.", "Born charges in e, as means over directions: Sr +2.54, Ti +7.38, O −3.31 (principal values −5.87, −2.02 and −2.02).", "The static permittivity is too unsure to count as a result. A vibration at Γ is imaginary, at 176i cm⁻¹, so in BLYP the crystal would distort, unless zero-point motion or heat holds it. The ions' response holds only at a minimum. Moving the atoms along the vibration at 176i cm⁻¹ would lower the space group to P4mm, R3m or Amm2, or further, depending on how its components are combined. From the electrons and the real vibrations alone, the static permittivity would be 7.36.", "Optical vibrations at Γ, without the longitudinal shift, in cm⁻¹: 176i* (×3), 138* (×3), 233 (×3), 497* (×3). Those marked * are infrared-active. The lowest one's kinetic energy is 62% O and 36% Ti, and the highest one's 99% O. With the field that a long polar wave brings, the highest frequency in any direction is 709 cm⁻¹, and that vibration's kinetic energy is 79% O and 20% Ti."], "on_the_method": {"caveats": ["The static permittivity is too unsure to count as a result. A vibration at Γ is imaginary, at 176i cm⁻¹, so in BLYP the crystal would distort, unless zero-point motion or heat holds it."]}}, "run_times": {"this_calculation": ["Our DFT code, BLYP DFPT Γ-point phonons, permittivity and Born charges with their ground state (5 atoms, 256 k-points, 256-point k-mesh for the field's response in a reduced basis): 51 s on 4 vCPUs (Intel Xeon)."]}}